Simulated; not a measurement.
{"formula": "MnP4O11", "space_group": "P2_1/c", "property": "relaxed structure and formation energy", "method": {"name": "r²SCAN+U (U = 1.7 eV on Mn)", "program": "dft", "known_error": "On oxides and halides with a U in our tests, it missed measured formation enthalpies by 0.03 eV per atom and volumes by 1% on average. Its competing phases and elements may have used any of our builds. Put on one zero, their energies agreed within 0.13 meV per atom in nine of ten, but about one magnetic run in fifty ended in another state."}, "notes": ["A learned potential took the relaxation's first steps, and DFT finished it. No distortion of lower symmetry was looked for, except any that an order of spins or orbitals brings, so the crystal may be unstable against one.", "The hull is built from a list of measured and predicted phases of these elements, in the same method. Most of those were relaxed by a learned potential and then loosely by DFT, which in a few left the potential's cell as it was.", "The energies of the metals with a U, and of O₂, F₂ and Cl₂, each have a shift that is fitted to measured formation enthalpies.", "A label such as P1 counts that element's sites, in the structure's order.", "The formation energy is relative to Mn's fitted energy, black P (measured enthalpies usually start from red P or else from white P, which lies higher) and O₂'s fitted energy.", "In our tests on oxides of divalent Mn or Ni, the gap in r²SCAN with a U was mostly too narrow, by up to 1.8 eV.", "r²SCAN+U can choose the wrong magnetic order, or give one to a crystal that really has none."], "caution": "Some of these results are doubtful; see the notes after them.", "values": {"formation_energy_eV_per_atom": -2.351, "energy_above_hull_meV_per_atom": 0, "band_gap_eV": 4.2, "gap_is_direct": false, "least_direct_gap_eV": 4.23, "density_g_per_cm3": 2.68, "volume_Å3_per_atom": 13.73, "magnetic_order": "ferromagnetic", "kind_of_order_is_decided_in_this_method": false, "net_moment_μB_per_formula_unit": 5.0, "dimensions_of_bonding": 3, "is_polar": false, "nearest_neighbours_Å": {"P–O": 1.46, "Mn–O": 2.14}, "neighbours": {"Mn": "6 O at 2.14 to 2.21 Å [MnO₆ octahedron, angles 85 to 96°]", "P1, P2, P3 and P4": "4 O at 1.46 to 1.64 Å", "O1, O2, O3, O4, O7 and O8": "1 P at 1.46 to 1.47 Å and 1 Mn at 2.14 to 2.21 Å (P–O–Mn 135 to 173°)", "O5, O6, O9, O10 and O11": "2 P at 1.56 to 1.64 Å (128 to 148° apart)"}, "lowest_mixture_of_other_formulas": [{"formula": "MnP2O6", "space_group": "C2/c", "share_of_atoms": 0.562, "formation_energy_eV_per_atom": -2.427}, {"formula": "P2O5", "space_group": "Pnma", "share_of_atoms": 0.438, "formation_energy_eV_per_atom": -2.224, "structure_is_from": "the Materials Project"}], "energy_above_that_mixture_meV_per_atom": -13}, "measured": ["Measured: volume 13.73 Å³/atom (diffraction)."], "structure": {"cell": {"a": 5.497, "b": 22.481, "c": 7.554, "beta": 109.76}, "sites": [["Mn", "4e", 0.003, 0.1133, 0.3707], ["P", "4e", 0.312, 0.0721, 0.8178], ["P", "4e", 0.3346, 0.679, 0.5546], ["P", "4e", 0.4003, 0.6962, 0.9634], ["P", "4e", 0.4033, 0.0335, 0.2057], ["O", "4e", 0.0857, 0.0745, 0.6475], ["O", "4e", 0.1047, 0.656, 0.4088], ["O", "4e", 0.1927, 0.6835, 0.0402], ["O", "4e", 0.2253, 0.0427, 0.3106], ["O", "4e", 0.2384, 0.0458, 0.9841], ["O", "4e", 0.2717, 0.6956, 0.7348], ["O", "4e", 0.3432, 0.5629, 0.2504], ["O", "4e", 0.3545, 0.1633, 0.4829], ["O", "4e", 0.4236, 0.1362, 0.8844], ["O", "4e", 0.4439, 0.5383, 0.6943], ["O", "4e", 0.4706, 0.7335, 0.4979]], "relaxed_in": "r²SCAN+U (U = 1.7 eV on Mn)", "before_relaxation": {"source": "a calculated one from the Materials Project", "space_group": "P2_1/c", "cell": {"a": 5.58, "b": 22.736, "c": 7.637, "beta": 109.81}, "sites": [["Mn", "4e", 0.0039, 0.1134, 0.3717], ["P", "4e", 0.3153, 0.0723, 0.8193], ["P", "4e", 0.3327, 0.6791, 0.5547], ["P", "4e", 0.4034, 0.6963, 0.9643], ["P", "4e", 0.4076, 0.0339, 0.2076], ["O", "4e", 0.0892, 0.0751, 0.6502], ["O", "4e", 0.1039, 0.6562, 0.4092], ["O", "4e", 0.1985, 0.6824, 0.0409], ["O", "4e", 0.2292, 0.0434, 0.3108], ["O", "4e", 0.2434, 0.0464, 0.9861], ["O", "4e", 0.2727, 0.6954, 0.7356], ["O", "4e", 0.3393, 0.5625, 0.2468], ["O", "4e", 0.3496, 0.165, 0.4824], ["O", "4e", 0.4278, 0.1361, 0.8858], ["O", "4e", 0.4444, 0.538, 0.6951], ["O", "4e", 0.4684, 0.7333, 0.4981]]}}, "notes_on_the_results": {"notes": ["Another state ties with parallel spins, which are shown by convention.", "The lowest orders that were compared lie within 1 meV per magnetic atom of each other, so in this method the crystal would order only below about 10 K, if at all, unless other pairs of spins couple more strongly.", "Through its 6 O, Mn shares corners with 6 P. Through their 4 O, P1 and P2 each share corners with 1 Mn and 3 P (P–O–P 128 to 148°). Through their 4 O, P3 and P4 each share corners with 2 Mn and 2 P (P–O–P 128 to 141°).", "Another structure of this formula, a measured one (COD 8104075) in space group P2_1/c too, lies 2 meV per atom below the crystal, which counts as a tie, and has nearly the same volume.", "The magnetic order is undecided, since the lowest states are too close to rank with confidence.", "The gap depends on the order: in r²SCAN+U and on the same k-points, another state, with opposed spins and no net moment, has a gap that is 0.10 eV wider.", "Occupations of the d shells' natural orbitals, out of 1 for each spin, with U = 1.7 eV on Mn: Mn, majority 1.00 × 3, 0.99 × 2 and minority 0.07 × 2, 0.02 × 3.", "The band gap is indirect, from the zone-boundary point k = (0, 0, 0.5) to Γ. Both edges of the gap belong to the majority spin. The least direct gap within one spin lies at Γ. Here k is in the reciprocal axes of the conventional cell."]}, "run_times": {"relaxation_and_ground_state": ["The learned potential PET-OMat, first guess at the structure, which DFT may not use (64 atoms): 21 s on 4 vCPUs (AMD EPYC).", "r²SCAN+U single point, 21 runs (spin-polarised): from 16 s (64 atoms, 12 k-points, light settings) to 1.8 min (64 atoms, 48 k-points) on 16 vCPUs (AMD EPYC), summing to 14 min.", "r²SCAN+U relaxation (64 atoms, 12 k-points, spin-polarised, 7 steps): 50 s on 16 vCPUs (AMD EPYC).", "r²SCAN+U single point with band energies, 2 runs (64 atoms, 48 k-points, spin-polarised): 80 s (bands at 20 k-points) and 1.8 min (bands at 45 k-points) on 16 vCPUs (AMD EPYC).", "Together these used 4.7 vCPU-hours."]}}